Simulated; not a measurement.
{"layers_of": "dmap", "formula": "C5H12NO", "series": "Only the coverage changes.", "abbreviations": {"dmap": "1-dimethylamino-2-propoxide, C5H12NO"}, "face": "NiSi(111)", "about": "Part of a network of reactions for the thermal atomic layer deposition of NiSi on itself. The slab was cut from the crystal at rev-vdW-DF2's lattice (a = 5.156, b = 3.364, c = 5.600 Å), and is 8.2 Å thick, with its lowest 57% of atoms held and Ni and Si outermost. In rev-vdW-DF2 it had the lowest surface energy, by only 1 to 3%, of 39 endings of 9 low-index faces that aren't polar, each in its smallest cell, at chemical potentials midway between those of the film's equilibria with its two neighbouring solids. In rev-vdW-DF2's tests of this slab with Cl, CO and an adatom, a finer k-mesh than the energies' moved an energy of adsorption by up to 0.01 eV (0.8%), a wider cell (where the site was the same) by 0.009 eV (0.7%), and more held layers by 0.03 eV (2.3%), where the percentages are of those energies' mean size.", "method": "Plane-wave PAW DFT in our DFT code. rev-vdW-DF2 made the structures and vibrations, from starts that learned potentials proposed, and r²SCAN+rVV10, optB88-vdW and RPBE are single points on those structures. optB88-vdW is close kin to rev-vdW-DF2, so their agreement shows little. RPBE has no dispersion, so it binds large fragments too weakly, to the slab and to each other. A star marks what is adsorbed. Energies are electronic, with no zero-point energy unless they say so. PET-MAD ran with D3 dispersion. The slab is Ni42Si48, with its lowest 51 atoms held, in a cell of 1.16 nm² by 30 Å, with a dipole correction. Its k-mesh is 2×2 shifted for structures and 3×3 shifted for energies, which are extrapolated from a Gaussian smearing of 0.2 eV. Each energy had a search for lower electronic states. rev-vdW-DF2's also tested for a magnet, and the other methods have spin only where it found one. Each layer is the lowest that was found with every copy whole and touching the slab, and with no atom of the slab over about 1.8 Å from its site. It has to repeat with the cell, so an order that doesn't fit is missed. Copies may not come within bonding distance, of about 1.25 single bonds, except by metal, Si or B atoms, or as bare P. Nothing here tests a layer against breaking up, or against a compound of the film. The cell holds only a few copies, and some counts can't pack evenly in it. So where the binding jumps, and by how much, depends on the cell as well as on the ligand. ", "known_errors": ["Against 9 binding energies of H, O and small molecules on Ru, Rh and Ir, derived from measurements, the mean absolute error was 0.33 eV (29% of the mean size) in rev-vdW-DF2, 0.49 (43%) in r²SCAN+rVV10, 0.33 (29%) in optB88-vdW and 0.29 (25%) in RPBE. In rev-vdW-DF2, all of them were too strong. RPBE's error is mostly that of NH₃ and two alkanes, which it binds too weakly or not at all. In rev-vdW-DF2, 7 differences between them of over 0.2 eV (0.61 on average) were 25% off, and 100% had the right sign. So rev-vdW-DF2 missed our pass mark (0.2 eV and 25%, with differences under 50% off and 85% right in sign). Trends between faces are barely tested. No measured case had a halogen, a precursor or a large ligand, or was on Mo or a compound.", "Against the 7 densest layers seen in vacuum on Ru and Rh, the mean absolute error was 0.10 of a layer (17% of the mean size) in rev-vdW-DF2, 0.14 (23%) in r²SCAN+rVV10, 0.10 (17%) in optB88-vdW and 0.08 (14%) in RPBE. Ours end where one more molecule binds by under 30 kT, partly at assumed temperatures, and Cl's and Br's were 56% and 31% too dense in rev-vdW-DF2, though slow sticking may limit the measured ones. Against 2 measured falls of binding with coverage on Ru, the mean absolute error was 0.18 eV (41% of the mean size) in rev-vdW-DF2, 0.15 (34%) in r²SCAN+rVV10, 0.18 (40%) in optB88-vdW and 0.07 (16%) in RPBE. So rev-vdW-DF2 met our pass mark (20% in the layers, and 0.2 eV and 50% in the falls). No measured case was of a large ligand, or on Mo or a compound.", "For 42 random fragments and faces, a search twice as long from another seed differed by 0.010 eV a copy on average over 216 counts (4% of their mean change with coverage), and 0.24 at worst, where no atom of the slab had moved by over 0.8 Å. Where one had, it was 0.037 eV a copy on average over 69 counts (11% of their mean change with coverage), and 0.23 at worst.", "In 54 random cases with no spin in the narrower cells, VASP's r²SCAN+rVV10 gave the changes in a copy's mean energy with coverage within 0.011 eV of this program's on average (2.4% of their mean size), and 0.05 eV at worst."], "search": "At each count the learned potential PET-MAD began 48 to 128 relaxations, of ordered and random arrangements and of changes to the lowest. Another learned potential also ranked the lowest, with short anneals. DFT relaxed up to 5 of each count, and a lower one may exist.", "reaction": "5 CH4(g) + H2O(g) + NH3(g) → dmap* + 6.5 H2(g)", "how_to_read": "A further copy's energy is the mean for those added since the row before. Structures have z from the clean slab's highest atom, and leave out H. Distances between copies leave out H.", "clean_face_in_rev-vdW-DF2": {"sides_Å": [[12.21, 0.0], [-3.64, 9.48]], "repeats_of_its_smallest_cell": 3, "work_function_eV": 4.92, "highest_atoms_Å": "Ni -0.80 9.46 -1.69; Ni 4.48 6.30 -1.69; Ni 9.76 3.14 -1.69; Ni 3.29 2.61 -1.37; Ni 4.93 8.94 -1.37; Ni -2.00 5.78 -1.37; Si 1.27 3.45 -0.60; Si 6.56 0.29 -0.60; Si 8.20 6.61 -0.60; Ni 5.72 2.53 -0.51; Ni 7.36 8.85 -0.51; Ni 0.44 5.69 -0.52; Si 0.93 0.04 -0.30; Si 2.57 6.36 -0.30; Si 7.86 3.20 -0.30; Si 4.21 4.40 -0.20; Si 9.50 1.24 -0.20; Si -1.07 7.57 -0.20; Ni 1.14 8.19 -0.25; Ni 6.43 5.03 -0.25; Ni -0.50 1.86 -0.25; Si 4.20 0.91 0.00; Si 5.84 7.23 0.00; Si -1.08 4.07 0.00"}, "layers": [{"copies": 1, "per_nm²": 0.9, "each_further_copy_eV": {"rev-vdW-DF2": 2.39, "r²SCAN+rVV10": 2.7, "optB88-vdW": 2.22, "RPBE": 4.93, "range": "2.71 eV, 89% of their mean size (0.48 eV without RPBE)", "signs": "agree"}, "in_rev-vdW-DF2": {"copies_by_their_bonds": {"N to 1 Si; O to 1 Si": 1}, "bonds_to_the_slab_Å": {"N–Si": "2.23", "O–Si": "1.67"}, "mean_bader_charge_e": -0.78, "work_function_eV": 3.61, "largest_move_of_a_slab_atom_Å": 0.2, "structure_Å": "C 12.28 3.78 3.21; C 11.17 4.72 2.77; O 10.54 4.27 1.58; C 11.72 6.15 2.68; N 10.81 7.22 2.15; C 9.39 6.98 2.51; C 11.24 8.51 2.74"}}, {"copies": 2, "per_nm²": 1.7, "each_further_copy_eV": {"rev-vdW-DF2": 2.66, "r²SCAN+rVV10": 3.03, "optB88-vdW": 2.43, "RPBE": 5.27, "range": "2.84 eV, 85% of their mean size (0.60 eV without RPBE)", "signs": "agree"}, "mean_of_all_copies_eV": {"rev-vdW-DF2": 2.53, "r²SCAN+rVV10": 2.87, "optB88-vdW": 2.32, "RPBE": 5.1}, "in_rev-vdW-DF2": {"copies_by_their_bonds": {"O to 1 Si": 1, "N to 1 Ni; O to 1 Si": 1}, "bonds_to_the_slab_Å": {"N–Ni": "2.29", "O–Si": "1.67 to 1.68"}, "to_the_nearest_other_copy_Å": "3.40", "mean_bader_charge_e": -0.77, "work_function_eV": 3.17, "largest_move_of_a_slab_atom_Å": 0.26, "structure_Å": "C -0.46 5.64 3.20; C -1.03 4.28 2.84; O -1.75 4.32 1.61; C 0.07 3.22 2.85; N -0.32 1.89 2.31; C 0.76 0.95 2.65; C -1.57 1.41 2.91; C 3.70 7.64 3.36; C 5.08 7.22 2.87; O 5.32 7.83 1.61; C 5.20 5.70 2.87; N 6.43 5.14 2.26; C 7.64 5.85 2.73; C 6.52 3.73 2.69"}}, {"copies": 3, "per_nm²": 2.6, "each_further_copy_eV": {"rev-vdW-DF2": 3.09, "r²SCAN+rVV10": 3.39, "optB88-vdW": 2.81, "RPBE": 5.88, "range": "3.07 eV, 81% of their mean size (0.58 eV without RPBE)", "signs": "agree"}, "mean_of_all_copies_eV": {"rev-vdW-DF2": 2.72, "r²SCAN+rVV10": 3.04, "optB88-vdW": 2.49, "RPBE": 5.36}, "in_rev-vdW-DF2": {"copies_by_their_bonds": {"O to 1 Si": 2, "N to 1 Si; O to 1 Si": 1}, "bonds_to_the_slab_Å": {"N–Si": "2.25", "O–Si": "1.67 to 1.70"}, "to_the_nearest_other_copy_Å": "3.05 to 3.16", "mean_bader_charge_e": -0.81, "work_function_eV": 3.15, "largest_move_of_a_slab_atom_Å": 0.24, "structure_Å": "C 1.91 9.70 3.32; C 0.65 9.31 2.57; O 0.19 10.37 1.71; C -0.53 8.96 3.48; N -0.22 7.94 4.47; C 0.20 6.69 3.85; C -1.37 7.73 5.34; C 6.06 7.08 3.90; C 5.53 6.51 2.59; O 5.42 7.55 1.62; C 4.17 5.84 2.77; N 4.07 4.48 2.19; C 5.08 3.58 2.78; C 2.74 3.95 2.51; C 8.84 4.64 3.15; C 10.18 4.00 2.84; O 10.74 4.59 1.68; C 10.05 2.48 2.77; N 11.25 1.77 2.29; C 12.46 2.25 2.97; C 11.08 0.35 2.63"}}, {"copies": 4, "per_nm²": 3.5, "each_further_copy_eV": {"rev-vdW-DF2": 4.03, "r²SCAN+rVV10": 4.47, "optB88-vdW": 3.68, "RPBE": 6.31, "range": "2.63 eV, 57% of their mean size (0.79 eV without RPBE)", "signs": "agree"}, "mean_of_all_copies_eV": {"rev-vdW-DF2": 3.04, "r²SCAN+rVV10": 3.4, "optB88-vdW": 2.78, "RPBE": 5.6}, "in_rev-vdW-DF2": {"copies_by_their_bonds": {"O to 1 Si": 3, "N to 1 Si; O to 1 Si": 1}, "bonds_to_the_slab_Å": {"N–Si": "2.08", "O–Si": "1.67 to 1.69"}, "to_the_nearest_other_copy_Å": "2.96 to 3.16", "mean_bader_charge_e": -0.83, "work_function_eV": 3.23, "largest_move_of_a_slab_atom_Å": 0.39, "structure_Å": "C 2.45 4.18 3.33; C 3.17 3.56 2.15; O 3.66 4.60 1.31; C 4.31 2.62 2.56; N 4.09 1.22 2.12; C 5.19 0.38 2.65; C 2.81 0.72 2.70; C -3.26 7.66 3.15; C -2.17 6.81 2.50; O -1.54 7.60 1.49; C -1.04 6.38 3.46; N -1.52 5.69 4.66; C -1.64 6.58 5.81; C -0.70 4.54 5.01; C 10.66 1.21 3.16; C 9.47 1.98 2.62; O 8.88 1.29 1.50; C 8.32 2.18 3.62; N 8.75 2.64 4.94; C 8.79 1.56 5.91; C 7.97 3.76 5.44; C 5.95 5.61 3.02; C 5.05 6.80 2.77; O 5.59 7.65 1.74; C 4.91 7.65 4.04; N 4.13 6.93 5.05; C 2.72 7.28 5.01; C 4.66 7.05 6.40"}}, {"copies": 5, "per_nm²": 4.3, "each_further_copy_eV": {"rev-vdW-DF2": 5.13, "r²SCAN+rVV10": 5.5, "optB88-vdW": 4.77, "RPBE": 8.41, "range": "3.64 eV, 61% of their mean size (0.73 eV without RPBE)", "signs": "agree"}, "mean_of_all_copies_eV": {"rev-vdW-DF2": 3.46, "r²SCAN+rVV10": 3.82, "optB88-vdW": 3.18, "RPBE": 6.16}, "in_rev-vdW-DF2": {"copies_by_their_bonds": {"O to 1 Si": 4, "N to 1 Si; O to 1 Si": 1}, "bonds_to_the_slab_Å": {"N–Si": "2.10", "O–Si": "1.67 to 1.70"}, "to_the_nearest_other_copy_Å": "2.97 to 3.01", "mean_bader_charge_e": -0.82, "work_function_eV": 3.01, "largest_move_of_a_slab_atom_Å": 0.42, "structure_Å": "C 0.28 5.45 3.38; C -0.06 4.11 2.77; O -1.19 4.18 1.86; C -0.40 3.08 3.86; N 0.60 3.01 4.94; C 0.73 1.65 5.43; C 0.32 3.87 6.09; C 6.42 9.38 2.96; C 5.38 8.28 2.79; O 5.68 7.33 1.75; C 5.27 7.53 4.13; N 4.61 8.36 5.14; C 5.13 8.12 6.48; C 3.17 8.19 5.10; C 7.45 1.71 3.15; C 8.38 2.90 2.97; O 8.10 3.61 1.74; C 8.18 3.93 4.12; N 7.66 3.34 5.36; C 7.02 4.32 6.21; C 8.66 2.59 6.11; C -3.63 6.86 2.40; C -2.15 7.11 2.53; O -1.65 7.84 1.40; C -1.73 7.97 3.73; N -1.79 7.33 5.05; C -3.05 7.47 5.76; C -0.69 7.74 5.91; C 4.13 1.24 3.91; C 4.12 1.82 2.51; O 3.64 0.84 1.58; C 3.26 3.08 2.42; N 3.97 4.29 1.92; C 3.16 5.46 2.30; C 5.28 4.42 2.61"}}, {"copies": 6, "per_nm²": 5.2, "each_further_copy_eV": {"rev-vdW-DF2": 11.69, "r²SCAN+rVV10": 12.0, "optB88-vdW": 11.67, "RPBE": 17.16, "range": "5.49 eV, 42% of their mean size (0.33 eV without RPBE)", "signs": "agree"}, "mean_of_all_copies_eV": {"rev-vdW-DF2": 4.83, "r²SCAN+rVV10": 5.18, "optB88-vdW": 4.6, "RPBE": 7.99}, "in_rev-vdW-DF2": {"copies_by_their_bonds": {"N to 1 Ni; O to 1 Si": 3, "O to 1 Si": 3}, "bonds_to_the_slab_Å": {"N–Ni": "2.09", "O–Si": "1.69 to 1.77"}, "to_the_nearest_other_copy_Å": "2.73", "mean_bader_charge_e": -0.79, "work_function_eV": 2.32, "largest_move_of_a_slab_atom_Å": 0.55, "structure_Å": "C 3.48 4.45 3.71; C 4.43 4.23 2.53; O 3.75 4.65 1.37; C 5.68 5.00 2.85; N 6.81 4.86 1.93; C 7.87 5.79 2.33; C 7.37 3.53 2.15; C -3.45 1.29 3.71; C -2.50 1.06 2.54; O -3.18 1.48 1.37; C -1.24 1.84 2.85; N -0.11 1.70 1.93; C 0.95 2.63 2.33; C 0.44 0.37 2.15; C -1.80 7.62 3.71; C -0.85 7.39 2.53; O -1.54 7.81 1.36; C 0.40 8.16 2.85; N 1.53 8.02 1.93; C 2.59 8.96 2.33; C 2.09 6.69 2.15; C 6.88 8.06 4.07; C 5.47 7.95 3.51; O 5.35 7.59 2.07; C 4.62 7.23 4.60; N 4.57 8.07 5.82; C 5.43 7.57 6.89; C 3.21 8.21 6.32; C -0.04 4.91 4.07; C -1.46 4.79 3.51; O -1.57 4.43 2.07; C -2.30 4.07 4.60; N -2.36 4.92 5.82; C -1.50 4.43 6.89; C -3.72 5.04 6.32; C 5.23 1.74 4.07; C 3.82 1.63 3.51; O 3.70 1.27 2.07; C 2.98 0.91 4.60; N 2.93 1.75 5.82; C 3.78 1.25 6.89; C 1.57 1.89 6.32"}}], "denser_layers": "The search stopped once further copies bound over 3.5 eV more weakly than a lone one on PET-MAD. ", "whether_the_methods_agree_on_further_copies": {"margin_eV": 0.05, "on_each_member's_sign": {"agree": 6, "disagree": 0}, "on_each_pair's_order": {"agree": 15, "disagree": 0}}, "run_times": ["a search for a fragment's layers with the learned potential PET-MAD (223 atoms): 5,619 s on 16 vCPUs (AMD EPYC).", "anneals by molecular dynamics, and relaxations with a learned potential, and not DFT, 6 runs (109 to 204 atoms): 40 to 118 s each on one shared H100.", "relaxations with a learned potential, and not DFT, 6 runs (109 to 204 atoms): 1 to 3 s each on one shared H100.", "rev-vdW-DF2 relaxation of a slab in our DFT code, 27 runs (90 to 204 atoms): 40 to 1,009 s each on 16 vCPUs (AMD EPYC, Intel Xeon).", "rev-vdW-DF2 single point on a slab in our DFT code, with a search for lower electronic states, 7 runs (90 to 185 atoms): 38 to 971 s each on 16 vCPUs (AMD EPYC, Intel Xeon).", "r²SCAN+rVV10 single point on a slab in our DFT code, with a search for lower electronic states, 6 runs (90 to 185 atoms): 147 to 781 s each on 16 vCPUs (AMD EPYC, Intel Xeon).", "optB88-vdW single point on a slab in our DFT code, with a search for lower electronic states, 6 runs (90 to 185 atoms): 51 to 207 s each on 16 vCPUs (AMD EPYC, Intel Xeon).", "RPBE single point on a slab in our DFT code, with a search for lower electronic states, 6 runs (90 to 185 atoms): 56 to 161 s each on 16 vCPUs (AMD EPYC, Intel Xeon).", "rev-vdW-DF2 single point on a slab in our DFT code, with a search for lower electronic states (204 atoms): 340 s on 32 vCPUs (Intel Xeon).", "r²SCAN+rVV10 single point on a slab in our DFT code, with a search for lower electronic states (204 atoms): 270 s on 32 vCPUs (AMD EPYC).", "optB88-vdW single point on a slab in our DFT code, with a search for lower electronic states (204 atoms): 57 s on 32 vCPUs (AMD EPYC).", "RPBE single point on a slab in our DFT code, with a search for lower electronic states (204 atoms): 58 s on 32 vCPUs (AMD EPYC)."]}